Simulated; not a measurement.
{"formula": "BaSe2", "space_group": "C2/c", "property": "infrared spectrum", "method": {"name": "r²SCAN+rVV10, from the harmonic vibrations at Γ and the Born charges, with the response to a field in r²SCAN", "program": "dft", "known_error": "In our tests of r²SCAN on 200 measured infrared and Raman lines of 41 crystals, half of the frequencies were within 1.6% and nine in ten within 7%, soft ones worst, but no intensity was compared with a measurement."}, "notes": ["By symmetry, the optical modes are 4Ag + 5Bg, seen in Raman spectra alone; and 3Au + 3Bu, seen in infrared spectra alone.", "The lines are at their harmonic, transverse frequencies. Stability away from Γ wasn't calculated. Intensities are areas, averaged over directions and for a mole of the formula as it's written. A relative one has the largest as 100, and is null where symmetry forbids the line. Brackets give the direction of the field that is absorbed. Only the main shares of the kinetic energy are given. A line with no motion named may still stretch bonds."], "caution": "Some of these results are doubtful; see the notes after them.", "structure": {"cell": {"a": 9.775, "b": 4.915, "c": 9.314, "beta": 117.87}, "sites": [["Ba", "4e", 0, 0.1279, 0.25], ["Se", "8f", 0.1567, 0.3711, 0.0271]], "relaxed_in": "r²SCAN+rVV10", "starting_structure": "a measured one from the Crystallography Open Database"}, "values": {"infrared_active_lines": 6, "strongest_line_cm-1": 121, "its_intensity_km_per_mol": 95.9, "total_intensity_km_per_mol": 273, "highest_polar_longitudinal_frequency_cm-1": 159, "lines": [{"frequency_cm-1": 54, "symmetry": "Au (∥ b)", "relative_intensity": 14, "raman_active": false, "kinetic_energy": "Se 88%", "motion": "shifts Se₂ groups"}, {"frequency_cm-1": 62, "symmetry": "Bg", "relative_intensity": null, "raman_active": true, "kinetic_energy": "Ba 70%, Se 30%"}, {"frequency_cm-1": 69, "symmetry": "Bu (⊥ b)", "relative_intensity": 9, "raman_active": false, "kinetic_energy": "Se 89%", "motion": "shifts Se₂ groups"}, {"frequency_cm-1": 79, "symmetry": "Ag", "relative_intensity": null, "raman_active": true, "kinetic_energy": "Ba 99%"}, {"frequency_cm-1": 105, "symmetry": "Ag", "relative_intensity": null, "raman_active": true, "kinetic_energy": "Se 100%", "motion": "turns Se₂ groups"}, {"frequency_cm-1": 106, "symmetry": "Au (∥ b)", "relative_intensity": 1, "raman_active": false, "kinetic_energy": "Se 99%", "motion": "shifts Se₂ groups"}, {"frequency_cm-1": 107, "symmetry": "Bg", "relative_intensity": null, "raman_active": true, "kinetic_energy": "Se 88%", "motion": "turns Se₂ groups"}, {"frequency_cm-1": 112, "symmetry": "Bu (⊥ b)", "relative_intensity": 85, "raman_active": false, "kinetic_energy": "Se 53%, Ba 47%"}, {"frequency_cm-1": 120, "symmetry": "Au (∥ b)", "relative_intensity": 74, "raman_active": false, "kinetic_energy": "Se 60%, Ba 40%", "motion": "shifts Se₂ groups"}, {"frequency_cm-1": 121, "symmetry": "Bu (⊥ b)", "relative_intensity": 100, "raman_active": false, "kinetic_energy": "Se 51%, Ba 49%"}, {"frequency_cm-1": 123, "symmetry": "Bg", "relative_intensity": null, "raman_active": true, "kinetic_energy": "Se 68%, Ba 32%", "motion": "turns Se₂ groups"}, {"frequency_cm-1": 124, "symmetry": "Ag", "relative_intensity": null, "raman_active": true, "kinetic_energy": "Se 99%", "motion": "turns Se₂ groups"}, {"frequency_cm-1": 128, "symmetry": "Bg", "relative_intensity": null, "raman_active": true, "kinetic_energy": "Ba 85%"}, {"frequency_cm-1": 234, "symmetry": "Bg", "relative_intensity": null, "raman_active": true, "kinetic_energy": "Se 99%", "motion": "stretches Se–Se"}, {"frequency_cm-1": 235, "symmetry": "Ag", "relative_intensity": null, "raman_active": true, "kinetic_energy": "Se 100%", "motion": "stretches Se–Se"}]}, "ground_state": {"method": "r²SCAN+rVV10", "program": "dft", "energy_above_hull_meV_per_atom": 11, "magnetic_order": "none"}, "notes_on_the_results": {"notes": ["The second strongest line, at 112 cm⁻¹, is 85% as strong as the strongest, so a small error could make them change places.", "The Born charges, as means over directions and each element's atoms, are 2.60 for Ba and −1.30 for Se.", "The remaining notes are on the crystal's structure and ground state.", "At its size, the gap in r²SCAN+rVV10 is typically 20 to 40% too narrow, by our tests, and can be under half the real one."]}, "run_times": {"this_property": ["r²SCAN+rVV10 finite-difference Γ-point phonons with their ground state (6 atoms, 120 k-points): 24 s on 16 vCPUs (AMD EPYC).", "r²SCAN DFPT permittivity and Born charges with their ground state (6 atoms, 120 k-points, 800-point k-mesh for the density and further k-points of its own for the field's response): 1.8 min on 16 vCPUs (AMD EPYC).", "Together these used 36 vCPU-minutes."]}}